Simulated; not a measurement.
{"formula": "ScMg2Ag8", "space_group": "C2/m", "property": "Bader charges", "method": {"name": "r²SCAN, with Bader's analysis of the density", "program": "our DFT code", "known_error": "In our tests on over 100 crystals, our DFT code's and VASP's mean charges of an element differed by 0.01 e in the median, and by about 0.3 e at most, in perchlorates, where our DFT code's match a calculation with all the electrons."}, "notes": ["Sites are numbered by element in the order of the structure's list, and are given only where an element's atoms differ by 0.05 e or more.", "A Bader charge is not an oxidation state: in a salt it's usually smaller, and in an alloy it also counts how the atoms share the space.", "Our own script averages the atoms' charges, and gives any maximum of the density on a bond between two like atoms of a non-metal or metalloid to those atoms.", "Electrons between the atoms, as in an electride, count as an atom's unless the density has a maximum there."], "values": {"mean_charges_e": {"Sc": 1.6, "Mg": 1.55, "Ag": -0.59}, "charges_of_unlike_sites_e": {"Ag1": -0.63, "Ag2": -0.55, "Ag3": -0.76, "Ag4": -0.41}, "mean_basin_volumes_Å3": {"Sc": 11.3, "Mg": 6.3, "Ag": 21.4}}, "structure": {"cell": {"a": 14.823, "b": 4.131, "c": 6.639, "beta": 106.43}, "sites": [["Sc", "2a", 0, 0, 0], ["Mg", "4i", 0.2757, 0, 0.3499], ["Ag", "4i", 0.0946, 0, 0.4576], ["Ag", "4i", 0.1809, 0, 0.9094], ["Ag", "4i", 0.3611, 0, 0.8103], ["Ag", "4i", 0.4568, 0, 0.2741]], "relaxed_in": "r²SCAN", "starting_structure": "a calculated one from the Alexandria database"}, "ground_state": {"method": "r²SCAN", "program": "our DFT code", "energy_above_hull_meV_per_atom": 24, "magnetic_order": "none"}, "run_times": {"this_property": ["Our DFT code, r²SCAN single point with Bader charges (11 atoms, 450 k-points): 23 s on 16 vCPUs (AMD EPYC)."]}}